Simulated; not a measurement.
{"formula": "K3Nb3Si2O13", "space_group": "P-62c", "property": "piezoelectric response", "method": {"name": "r²SCAN, from the Berry phases and stresses of strained cells, the Born charges and the vibrations at Γ, at 0 K", "program": "dft", "known_error": "In our tests of r²SCAN on three crystals like wurtzite, d₃₃ was 2 to 20% from the measured one, and a soft crystal's coefficients, or those whose electrons' and atoms' parts largely cancel, can be much further off."}, "notes": ["The remaining notes are on the crystal's structure and ground state.", "A real form can lie above another if it is made at high pressure or temperature. DFT can also misrank two forms, as r²SCAN puts rutile above anatase, and hcp Co above bcc.", "The gap in r²SCAN is typically 20 to 30% too narrow, by our tests."], "structure": {"cell": {"a": 9.117, "c": 7.828}, "sites": [["K", "6h", 0.4143, 0.0284, 0.25], ["Nb", "6g", 0.7622, 0, 0], ["Si", "4f", "1/3", "2/3", 0.0427], ["O", "2c", "1/3", "2/3", 0.25], ["O", "6g", 0.1758, 0, 0], ["O", "6h", 0.0148, 0.7544, 0.25], ["O", "12i", 0.1809, 0.6937, 0.5221]], "relaxed_in": "r²SCAN", "starting_structure": "a measured one from the Crystallography Open Database"}, "values": {"largest_longitudinal_e_C_per_m2": null, "largest_longitudinal_d_pC_per_N": null, "largest_shear_d_pC_per_N": null, "size_of_hydrostatic_d_pC_per_N": null, "largest_longitudinal_g_mV_m_per_N": null, "largest_thickness_coupling_k2_percent": null, "largest_shear_thickness_coupling_k2_percent": null, "largest_clamped_film_e31f_C_per_m2": null, "largest_harvesting_figure_GPa": null, "e_C_per_m2": null, "d_pC_per_N": null}, "ground_state": {"method": "r²SCAN", "program": "dft", "energy_above_hull_meV_per_atom": 7, "magnetic_order": "none"}, "notes_on_the_results": {"notes": ["No reliable coefficients were found. A vibration at Γ is imaginary, at 207i cm⁻¹, so in r²SCAN the crystal would distort, unless zero-point motion or heat holds it. The response to a strain is given only at a minimum. That vibration's kinetic energy is 48% Nb and 47% O. Moving the atoms along the vibration at 207i cm⁻¹ would lower the space group to P31c.", "The remaining notes are on the crystal's structure and ground state.", "The crystal lies 7 meV per atom above another structure of this formula, one built by analogy with a form of K₃U₃Si₂O₁₃, in space group P31c."]}, "run_times": {"this_property": ["r²SCAN DFPT Γ-point phonons, permittivity and Born charges with their ground state (42 atoms, 36 k-points, further k-points of its own for the field's response): 6.0 min on 16 vCPUs (Intel Xeon)."]}}